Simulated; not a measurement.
{"formula": "LaYV2O8", "space_group": "I-4m2", "property": "surface energy and band edges", "of": {"face": "(1 0 0)", "termination": "2 O, with LaYV2O4 at 1.32 Å beneath it as cut"}, "method": {"name": "r²SCAN on a slab, with HSE06 for the band edges that are marked so", "program": "dft", "known_error": "In our tests on ten faces, ionisation energies were on average 0.4 eV off in HSE06 and 0.8 in r²SCAN, and up to 1.1 and 1.7 too low (MgO), and seven faces' affinities 0.3 and 0.4 eV off on average, and up to 0.9 and 1.2; the surface energy is untested."}, "notes": ["The band edges are the crystal's own, and leave out the face's states in the gap.", "The cut breaks 4.3 La–O (2.42 Å) and 4.3 Y–O (2.37 Å) bonds per nm², for the two new faces together.", "The slab is bare and stoichiometric. A learned potential (PET-OMat) chose its cut and starting positions, from which r²SCAN relaxed it, with its middle held. A reconstruction may have been missed.", "The remaining notes are on the crystal's structure and ground state.", "In our tests on thirteen oxides of pentavalent V, the gap in r²SCAN was from 13% narrower than the measured one to 30% wider, and more often wider."], "values": {"surface_energy_J_per_m2": 0.55, "ionisation_energy_eV": 7.75, "electron_affinity_eV": 4.36, "ionisation_energy_hse06_eV": 8.49, "electron_affinity_hse06_eV": 3.95, "gap_at_face_eV": 3.0, "filled_surface_states_above_valence_top_eV": 0.4, "tensile_surface_stress_averaged_over_directions_N_per_m": 1.2, "outer_atoms_move_out_from_slab_middle_A": {"O": {"least": -0.17, "greatest": 0.01}}}, "structure": {"cell": {"a": 7.304, "c": 6.412}, "sites": [["La", "2a", 0, 0, 0], ["Y", "2c", 0, 0.5, 0.25], ["V", "2b", 0, 0, 0.5], ["V", "2d", 0, 0.5, 0.75], ["O", "8i", 0.1848, 0, 0.6645], ["O", "8i", 0.3242, 0, 0.0747]], "relaxed_in": "r²SCAN", "starting_structure": "a guess, made by putting other elements into another crystal's structure, and relaxing or resizing it with learned potentials", "slab": {"atoms": 60, "thickness_A": 18.3, "surface_cell": {"a": 6.41, "b": 7.3, "gamma": 90.0}}}, "ground_state": {"method": "r²SCAN", "program": "dft", "energy_above_hull_meV_per_atom": 18, "magnetic_order": "none"}, "run_times": {"this_property": ["The learned potential PET-OMat, first guess at the structure, which DFT may not use (12 atoms): 8 s on 4 vCPUs (Intel Xeon).", "The learned potential PET-OMat, screening and relaxations of candidate slabs, 3 runs (at most 128 atoms): from 2.2 min (1 face) to 14 min (13 faces) on 16 vCPUs (AMD EPYC), summing to 20 min.", "r²SCAN relaxation in a fixed cell, 6 runs (9 k-points, cell with vacuum): from 7 s (24 atoms, 6 steps) to 68 s (60 atoms, 5 steps) on 16 vCPUs, summing to 2.7 min.", "r²SCAN single point, 8 runs: from 12 s (12 atoms, 80 k-points) to 61 s (36 atoms, 12 k-points, cell with vacuum) on 4 vCPUs (Intel Xeon), summing to 3.8 min.", "r²SCAN single point, 6 runs (cell with vacuum): from 11 s (36 atoms, 16 k-points) to 37 s (60 atoms, 16 k-points) on 16 vCPUs, summing to 2.2 min.", "r²SCAN single point with band energies, 3 runs (cell with vacuum): from 30 s (60 atoms, 16 k-points, bands at 13 k-points) to 44 s (36 atoms, 16 k-points, bands at 20 k-points) on 16 vCPUs, summing to 1.8 min.", "r²SCAN single point with band energies, 2 runs (12 atoms, bands at 1 k-point): 6 s (3×3×3 k-mesh) and 8 s (45 k-points) on 4 vCPUs (Intel Xeon).", "HSE06 single point with band energies (12 atoms, 3×3×3 k-mesh, bands at 2 k-points): 7 s on 16 vCPUs (AMD EPYC).", "HSE06 single point, 3 runs (4 k-points, cell with vacuum): from 11 s (24 atoms) to 30 s (36 atoms) on 16 vCPUs, summing to 57 s.", "Together these used 7.7 vCPU-hours.", "These runs were for 3 cuts of its faces together."]}}